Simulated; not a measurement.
{"material": "amorphous Sn₅₆Zn₂₃In₂₁ oxide", "nominal_atomic_percent": {"In": 7.88, "O": 62.48, "Sn": 21.01, "Zn": 8.63}, "how_its_cells_were_made": "The learned potential PET-MAD-S 1.6 cooled 6 melts of about 100 atoms (starting temperature 3400 to 3900 K) at 74 to 690 K/ps, with its pressure corrected to DFT's, to 45% of their starting temperature, and then to 300 K in a few ps. VASP, in r²SCAN+rVV10 without spin, then relaxed each glass's atoms and volume at 0 K. Springs kept the hot anions from pairing. So fast a quench leaves more disorder than a real glass has, and the composition may really crystallise or unmix.", "cell": "Number 6 of 6. One cell's values scatter about the glass's.", "atoms_in_the_cell": {"In": 8, "O": 63, "Sn": 21, "Zn": 9}, "structure": {"method": "A learned potential's quench, last relaxed in r²SCAN+rVV10 by our DFT code.", "cubic_cell_side_angstrom": 10.962, "positions_angstrom": {"In": [[5.24, 3.62, 2.57], [0.1, 6.72, 6.94], [0.18, 5.46, 2.16], [0.02, 4.8, 9.34], [8.38, 5.05, 4.7], [8.64, 4.02, 0.44], [7.62, 6.66, 7.91], [8.15, 6.96, 1.86]], "O": [[5.94, 10.22, 8.29], [8.78, 8.73, 2.97], [8.02, 10.36, 0.84], [1.66, 8.49, 5.25], [2.87, 1.08, 1.11], [8.71, 0.66, 3.49], [6.82, 2.38, 9.02], [10.79, 0.88, 1.17], [6.34, 2.51, 6.29], [9.75, 7.75, 0.81], [3.01, 9.86, 8.44], [4.13, 1.06, 6.68], [6.05, 5.76, 8.98], [7.35, 5.59, 0.41], [3.71, 6.21, 10.14], [8.12, 8.17, 9.51], [4.18, 1.52, 9.07], [1.62, 3.73, 10.22], [5.6, 8.27, 9.93], [6.17, 0.76, 3.89], [1.61, 2.49, 7.48], [0.04, 4.49, 7.2], [9.1, 5.35, 2.78], [3.18, 3.59, 2.13], [4.27, 4.37, 7.36], [4.91, 5.55, 1.69], [10.92, 9.62, 10.73], [2.15, 6.25, 6.57], [9.5, 6.67, 5.56], [0.76, 6.12, 3.98], [0.59, 9.83, 2.6], [4.57, 3.6, 10.69], [1.95, 6.1, 1.25], [0.54, 3.28, 2.48], [4.17, 2.77, 4.41], [1.72, 10.76, 6.38], [7.73, 8.53, 6.64], [4.38, 5.59, 4.53], [2.63, 0.59, 3.82], [6.69, 3.83, 4.06], [1.54, 3.61, 5.12], [0.27, 1.36, 4.42], [4.56, 9.76, 5.38], [7.56, 0.28, 6.4], [2.77, 9.12, 0.32], [5.83, 2.01, 1.48], [9.94, 1.31, 7.24], [9.54, 6.25, 8.54], [5.44, 10.76, 10.87], [9.96, 9.77, 5.35], [8.53, 10.86, 9.05], [1.39, 0.74, 9.75], [10.45, 8.78, 7.85], [7.09, 6.99, 4.06], [10.29, 5.2, 0.3], [6.2, 7.79, 1.55], [0.89, 6.9, 9.36], [9.74, 3.03, 9.85], [3.58, 7.88, 3.44], [8.45, 2.56, 1.79], [9.23, 3.06, 5.01], [7.04, 5.3, 6.37], [4.44, 7.75, 7.01]], "Sn": [[0.88, 10.34, 4.55], [7.04, 9.79, 10.04], [4.5, 1.56, 0.09], [4.41, 0.7, 4.74], [8.62, 8.28, 4.84], [3.03, 9.13, 6.59], [1.55, 10.65, 0.56], [5.42, 4.23, 5.69], [5.85, 1.15, 7.76], [2.97, 4.64, 0.4], [10.13, 7.95, 9.73], [2.49, 6.66, 4.57], [5.66, 6.54, 10.89], [10.06, 1.95, 2.77], [0.02, 2.69, 6.18], [9.81, 9.7, 1.5], [2.18, 2.6, 3.54], [9.25, 10.31, 7.23], [7.65, 1.66, 4.94], [2.49, 0.85, 8.08], [5.26, 6.98, 3.15]], "Zn": [[2.33, 4.23, 6.86], [2.11, 7.43, 10.79], [8.73, 1.82, 8.82], [5.54, 3.87, 9.0], [4.15, 9.5, 9.98], [7.23, 0.79, 1.98], [0.41, 2.18, 10.56], [4.19, 6.28, 8.17], [5.89, 9.09, 6.7]]}}, "density": {"method": "The volume that VASP's r²SCAN+rVV10 gave after the learned potential's quench.", "known_error": "It was 4% from the measured density (root mean square) in 45 oxide glasses and dense films.", "g_per_cm3": 6.31}, "thermal_conductivity": {"method": "Calculated by the harmonic theory of Allen and Feldman, in r²SCAN+rVV10 without spin, by our plane-wave PAW DFT code. That relaxed the cell's atoms again at its volume, to 0.003 eV/Å, and found its force constants by perturbation theory, at 500 eV and Γ. They were interpolated to 4×4×4 wavevectors, with the long-ranged forces of the Born charges. A mode's diffusivity sums its couplings to the others by the heat flux, and we gave that sum's delta function a Gaussian's standard deviation of 1 meV, which is four spacings of the lower half of the modes. The modes have Bose–Einstein statistics, and the structure is frozen at every temperature. Anharmonicity, the long free paths of sound waves, any electrons' heat and a film's interfaces are left out.", "known_error": "It usually reads low, and it failed its check on films. For about 55 bulk oxide glasses at room temperature, it gave a median 0.8 of the measured value, and 0.65 to 1.1 for eight in ten. About a quarter of those were measured as diffusivities, which we multiplied by our own heat capacities. For 19 oxide and nitride films the median was 0.8 too, but that range was 0.5 to 1.6, and it predicted the changes between one laboratory's films no better than assuming none. In–Zn and In–Ga–Zn oxides read 0.45 to 0.75, and no oxide of Hf or Zr could be checked. Other temperatures are nearly unchecked, and the cold values can be much lower still, as Si₃N₄'s was at 100 K.", "at_300_k_w_per_m_k": 0.769, "along_x_y_and_z_at_300_k_w_per_m_k": [0.787, 0.761, 0.76], "by_temperature_w_per_m_k": {"100 K": 0.436, "150 K": 0.569, "200 K": 0.661, "250 K": 0.725, "300 K": 0.769, "400 K": 0.824, "500 K": 0.854, "600 K": 0.871}}, "dielectric_response": {"method": "Perturbation theory in r²SCAN+rVV10 by our DFT code, on a shifted 2×2×2 mesh, with the ions' part from the harmonic modes at Γ. One soft mode can dominate that part in a cell.", "known_error": "These weren't themselves checked against measurements. In 356 oxide cells both constants were a median 2% above those of a method in VASP, whose static constant erred by about 25% against measured oxides. That one was 1.6 to 1.8 times too high for five of nine films with much La or Zr, and only 0.4 to 0.6 of the four highest measured constants, those of Nb₂O₅, SrTa₂O₆, LaLuO₃ and a bismuth borate.", "electronic_dielectric_constant": 4.3, "static_dielectric_constant": 15.0, "mean_born_charges_e": {"In": 3.26, "O": -2.06, "Sn": 4.0, "Zn": 2.2}}, "notes_on_the_results": {"remarks": ["1 of the 6 melts showed Bragg peaks at first, and ended amorphous only when cooled again, faster."]}, "run_times": ["r²SCAN+rVV10 relaxation, perturbation theory with a field and Allen–Feldman sums in our DFT code (101 atoms): 760 s on 16 vCPUs (AMD EPYC)."]}